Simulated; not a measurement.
{"fragment": "NH3", "formula": "H3N", "covered_by": "chd*, 2 in the cell, or 1.2 a nm²", "abbreviations": {"chd": "1,3-cyclohexadiene, C6H8"}, "face": "Ru(10-15)", "about": "Part of a network of reactions for the thermal atomic layer deposition of Ru on itself. The slab was cut from the crystal at rev-vdW-DF2's lattice (a = 2.711, c = 4.276 Å), and is 7.2 Å thick, with its lowest 50% of atoms held. It has narrow (0001) terraces, between steps of both close-packed sorts. In rev-vdW-DF2's tests of this slab with Cl, CO and an adatom, a finer k-mesh than the energies' moved an energy of adsorption by up to 0.01 eV (0.6%), a wider cell (where the site was the same) by 0.01 eV (0.6%), and more held layers by 0.13 eV (7.0%), where the percentages are of those energies' mean size.", "method": "Plane-wave PAW DFT in our DFT code. rev-vdW-DF2 made the structures and vibrations, from starts that learned potentials proposed, and r²SCAN+rVV10, optB88-vdW and RPBE are single points on those structures. optB88-vdW is close kin to rev-vdW-DF2, so their agreement shows little. RPBE has no dispersion, so it binds large fragments too weakly, to the slab and to each other. A star marks what is adsorbed. Energies are electronic, with no zero-point energy unless they say so. PET-MAD ran with D3 dispersion. The slab is Ru100, with its lowest 50 atoms held, in a cell of 1.69 nm² by 25 Å, with a dipole correction. Its k-mesh is 2×2 shifted for structures and 2×2 shifted for energies, which are extrapolated from a Gaussian smearing of 0.2 eV. Each energy had a search for lower electronic states. rev-vdW-DF2's also tested for a magnet, and the other methods have spin only where it found one. In a bond or a structure the slab's atoms are marked (s) and the layer's (l), and z is from the slab's highest atom under the layer alone. Atoms count as bonded within 1.22 times the sum of their covalent radii plus 0.1 Å, and hollows of different stacking aren't told apart. Wavenumbers are with the slab held still, so by the reduced mass the stretch of a bond to one of its atoms is too low, by up to about half where that atom is much the lighter. The layer is held still too, so the stretch of a heavy atom's bond to one of its light atoms can be several times too low. The layer's copies are spectators, and whatever the equation names is added to them. Every structure has that same count, which stay whole on the slab but are arranged anew, and its energy is taken against the layer alone, as its own search arranged it, which needn't be the lowest way. What is added can squeeze the spectators into the rest of a small cell, which can cost more than on a wide face at this coverage. Only a metal atom that is added, bare or in a complex, may bond to spectators, and not if one of its ligands is their like. Any other bond to one counts as another species, and so as another step. Whether such a layer would form, or last at a process's temperature, isn't tested here.", "the_layer_alone_in_rev-vdW-DF2": {"copies_by_their_bonds": {"C to 1 Ru (×4)": 2}}, "known_errors": ["Against 9 binding energies of H, O and small molecules on Ru, Rh and Ir, derived from measurements, the mean absolute error was 0.33 eV (29% of the mean size) in rev-vdW-DF2, 0.49 (43%) in r²SCAN+rVV10, 0.33 (29%) in optB88-vdW and 0.29 (25%) in RPBE. In rev-vdW-DF2, all of them were too strong. RPBE's error is mostly that of NH₃ and two alkanes, which it binds too weakly or not at all. In rev-vdW-DF2, 7 differences between them of over 0.2 eV (0.61 on average) were 25% off, and 100% had the right sign. So rev-vdW-DF2 missed our pass mark (0.2 eV and 25%, with differences under 50% off and 85% right in sign). Trends between faces are barely tested. No measured case had a halogen, a precursor or a large ligand, or was on Mo or a compound.", "That check is of clean faces. Among spectators only two values were checked, water's binding among O on Ru and CO's barrier to burning among O on Rh (with 0.44 of a layer, against the measured 0.5), and the mean absolute error was 0.18 eV (20% of the mean size) in rev-vdW-DF2, 0.33 (37%) in r²SCAN+rVV10, 0.18 (21%) in optB88-vdW and 0.27 (30%) in RPBE. These are too few for a pass.", "A lower arrangement may exist. A fragment that is no step's reactant has seldom had such a start.", "Of 161 random states and tops on covered faces, a search twice as long from another seed found one lower by over 0.1 eV for 29 (18%), by 1.12 eV at most, and only a higher one for 25. It found one for 1 of the 2 that had none.", "In 14 random cases with no spin in the narrower cells, VASP's r²SCAN+rVV10 gave the saddles' heights over their two ends within 0.008 eV of this program's on average (1.0% of their mean size), and 0.04 eV at worst."], "search": "The learned potential PET-MAD relaxed 66 starts, and then 32 changes to the lowest. Another learned potential relaxed the lowest again. DFT relaxed 4 of the proposed structures.", "reaction": "NH3(g) → NH3*", "its_energy_eV": {"covered": {"rev-vdW-DF2": -1.08, "r²SCAN+rVV10": -1.18, "optB88-vdW": -1.09, "RPBE": -0.62, "range": "0.56 eV, 56% of their mean size (0.10 eV without RPBE)", "signs": "agree"}, "clean": {"rev-vdW-DF2": -1.35, "r²SCAN+rVV10": -1.48, "optB88-vdW": -1.33, "RPBE": -0.85}}, "rise_from_the_clean_face_eV": {"rev-vdW-DF2": 0.26, "r²SCAN+rVV10": 0.3, "optB88-vdW": 0.24, "RPBE": 0.23, "range": "0.07 eV, 27% of their mean size (0.06 eV without RPBE)", "signs": "agree"}, "in_rev-vdW-DF2": {"bonded": "N to 1 Ru", "bonded_on_the_clean_face": "N to 1 Ru", "bonds_to_the_slab_Å": {"N1–Ru(s)": [2.2]}, "own_bonds_Å": {"N1–H2": 1.02, "N1–H3": 1.02, "N1–H4": 1.02}, "bader_charge_e": 0.12, "bader_charges_e": {"N1": -1.02, "H2": 0.38, "H3": 0.38, "H4": 0.38}, "work_function_eV": {"the_layer_alone": 4.21, "with_it": 3.81}, "wavenumbers_cm-1": "66 90 110 332 549 558 1129 1575 1586 3309 3422 3433", "to_the_nearest_spectators_Å": ["H3–H(l) 2.83", "H2–H(l) 3.10"], "structure_Å": "N1 0.00 0.00 2.20; H2 0.07 0.99 2.45; H3 -0.74 -0.43 2.76; H4 0.89 -0.46 2.44; Ru(s) -0.38 -0.19 0.05; H(l) -3.49 -1.10 2.83; H(l) 2.92 2.13 2.05"}, "notes": ["Some of the clean face's values are from a cell of another width."], "run_times": ["a search for a fragment's layers with the learned potential PET-MAD (198 atoms): 7,000 s on 16 vCPUs (AMD EPYC).", "anneals by molecular dynamics, and relaxations with a learned potential, and not DFT (128 atoms): 88 s on one shared H100.", "relaxations with a learned potential, and not DFT, 2 runs (128 to 132 atoms): 2 s each on one shared H100.", "rev-vdW-DF2 relaxation of a slab in our DFT code, 8 runs (128 to 132 atoms): 254 to 1,447 s each on 16 vCPUs (AMD EPYC, Intel Xeon).", "rev-vdW-DF2 single point on a slab in our DFT code, with a search for lower electronic states, 3 runs (128 to 132 atoms): 129 to 1,731 s each on 16 vCPUs (AMD EPYC, Intel Xeon).", "a search for a fragment's poses with the learned potential PET-MAD (104 atoms): 125 s on 16 vCPUs (Intel Xeon).", "a search for a fragment's poses among spectators with the learned potential PET-MAD (132 atoms): 639 s on 16 vCPUs (Intel Xeon).", "r²SCAN+rVV10 single point on a slab in our DFT code, with a search for lower electronic states, 2 runs (128 to 132 atoms): 284 to 406 s each on 16 vCPUs (AMD EPYC).", "optB88-vdW single point on a slab in our DFT code, with a search for lower electronic states, 2 runs (128 to 132 atoms): 89 to 104 s each on 16 vCPUs (AMD EPYC).", "RPBE single point on a slab in our DFT code, with a search for lower electronic states, 2 runs (128 to 132 atoms): 68 to 244 s each on 16 vCPUs (AMD EPYC, Intel Xeon).", "rev-vdW-DF2 force constants of an adsorbate by finite differences in our DFT code (132 atoms): 927 s on 16 vCPUs (AMD EPYC)."]}